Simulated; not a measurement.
{"formula": "CoAuSnSe3", "space_group": "Cmcm", "property": "magnetic moments under pressure", "method": {"name": "r²SCAN, from cells of slightly less and more volume with the shape and atoms relaxed, at 0 K", "program": "dft", "known_error": "In our tests of r²SCAN on three strongly magnetic metals, the net moment's fall with pressure was within 12% of the measured one in two of them, but three times too small in YFe₂, and in 29 crystals whose d ln m/d ln V was 1 or more, another meta-GGA found no magnetic order in half, and typically differed by a factor of two in the rest."}, "notes": ["The values leave out spin–orbit coupling.", "The remaining notes are on the crystal's structure and ground state.", "Without a U, r²SCAN can turn an insulating sulfide or selenide with moments into a metal, as r²SCAN did GaV₄S₈ in our tests, though most such metals had no gap in HSE06 either.", "r²SCAN can give a metal moments that are too large, or that the real one lacks, and can choose the wrong order."], "caution": "Some of these results are doubtful; see the notes after them.", "values": {"log_moment_slope_with_log_volume": 0.22, "hydrostatic_bulk_modulus_GPa": 55.9}, "structure": {"cell": {"a": 3.716, "b": 13.927, "c": 10.082}, "sites": [["Co", "4a", 0, 0, 0], ["Au", "4c", 0, 0.3302, 0.25], ["Sn", "4c", 0, 0.6782, 0.25], ["Se", "4c", 0, 0.036, 0.25], ["Se", "8f", 0, 0.3889, 0.0172]], "relaxed_in": "r²SCAN", "starting_structure": "a calculated one from the Open Quantum Materials Database"}, "ground_state": {"method": "r²SCAN", "program": "dft", "energy_above_hull_meV_per_atom": 90, "magnetic_order": "antiferromagnetic"}, "notes_on_the_results": {"notes": ["With 2% less and more volume (steps of 0.02 in ln V), and the shape and atoms relaxed, in the same magnetic order, the pressure changes by +1.10 and −1.13 GPa, which is a bulk modulus of 55.9 GPa. Each 1% of volume changes a by 0.26%, b by 0.84% and c by −0.10%.", "The integral of the spin density's size, which is 0.19 μB per atom, changes by −0.38% when squeezed and by +0.50% when stretched, so d ln m/d ln V is 0.22.", "Its elastic constants didn't settle whether the structure is mechanically stable, and these results are for it with its symmetry kept."]}, "run_times": {"this_property": ["r²SCAN relaxation in a fixed cell, 9 runs (24 atoms, 192 k-points, spin-polarised): from 87 s to 4.6 min (both of those: 3 steps) on 16 vCPUs, summing to 28 min."]}}